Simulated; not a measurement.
{"title": "Selective deposition: binding and first reactions of RuCp₂ [bis(cyclopentadienyl)ruthenium] on 4H-SiC(0001), with one H on each top Si atom", "notation": "A star marks what is bound to the surface. Cp is cyclopentadienyl.", "series": [{"series": "Selective deposition: RuCp₂ [bis(cyclopentadienyl)ruthenium] on each surface", "what_changes": "the surface"}, {"series": "Selective deposition: each precursor on 4H-SiC(0001), with one H on each top Si atom", "what_changes": "the precursor"}], "method": {"slab": "The slab was cut from the bulk crystal, with 4 bilayers and an H-capped back. The lowest bilayer and its H are held. For this record DFT relaxed all but the 36 held atoms of the slab's 120 (Si₄₈C₄₈H₂₄), in a periodic cell of 10.65 by 10.65 Å at 120° (0.98 nm²) that is 32.5 Å high.", "dft": "Plane-wave PAW DFT, with a cutoff of 510 eV (around which the plane waves fade out), the Γ point alone, Gaussian smearing of 0.01 eV and a dipole correction. Each gas is one molecule in a box, at the same cutoff. Structures were converged on r²SCAN+rVV10's own forces, to 0.03 eV/Å unless a doubt says otherwise, by our optimiser, in which a learned potential only chooses the next point. Each energy is then a single point with a search for lower electronic states, magnetic ones included. The values in HSE06-D3(BJ), optB88-vdW, rev-vdW-DF2 and ωB97M-V are such single points on r²SCAN+rVV10's structures, and not those methods' own minima or saddles.", "search_for_poses": "Poses of the whole molecule were proposed by the learned potential PET-MAD-S 1.6.0 and another learned potential, from 240 starts and by brief heating. DFT relaxed 6 of the lowest. The bound state is the lowest that stayed whole, of those and of the reactions' own starts, and a lower one may exist.", "search_for_reactions": "The sorts of reaction were chosen by rule, from the molecule's groups and the face's sites. Each was searched with the potential PET-MAD (PET-MAD-S 1.6, learned from r²SCAN without spin), with D3(BJ) added, from many docked starts at a few sites of each kind and from the lowest poses, by climbing from half-made bonds and by driving them. A second search with a learned potential proposed further paths. DFT followed the likeliest paths of the likeliest sorts, going by their tops and by how firmly their products are held. A product is its own path's, and a lower one may lie at another site. A saddle has a negative curvature in DFT, and was followed down on both sides. No barrier was searched for between the gas, the bound state and a path's own start. A lower path, or another reaction altogether, may exist.", "warnings": "The optimiser's points go through the program's interface for dynamics, which can warn of a trajectory's energy whenever the search jumps to an unrelated structure. A real change of electronic state at a given structure shows against its single point, and is then listed as a doubt.", "states": "All of these are r²SCAN+rVV10's, unless a key names another method. An atom's number is its place in the cell, and a bonded neighbour is any atom within about 1.3 times the sum of the covalent radii, which at a saddle can be a mere contact. Energies count from the surface before the step, with any arriving gas far away. An imaginary wavenumber is from DFT's curvature along a direction that the optimiser's model gave, so its size is a lower limit. A slab's gap and edges are those of the whole thin slab at its k-points, surface states and underside included, so they aren't the material's own. Where a molecule has no bound empty level, its LUMO is a state of its box. The dipole is the whole cell's, and is positive where its positive end is on top. Lists of vibrations hold the other atoms still, and so can give a smaller imaginary one. Positions are those of the molecule and the atoms that hold it, with the vacuum along +z."}, "known_errors": ["This method's transition states missed our check against measurements: r²SCAN+rVV10 put 18 of 19, mostly of small molecules on silicon and metals, lower against the gas than experiments do, and was off by 0.38 eV on average (76% of their mean size, or 3.7 decades in a rate at 250 °C), and rev-vdW-DF2 by 0.30 eV (59%). A second check judged r²SCAN+rVV10's mean errors by pass marks that we fixed beforehand. Its measurements are mostly of small molecules, and its desorptions mostly of weakly bound ones, near 200 K. The 55 free-energy barriers to desorption from metals were 22% off, mostly too high, which passes, but is no better than guessing one value for all (rev-vdW-DF2 was 30% off, mostly too low, and misses). Without Au and Ag r²SCAN+rVV10's error is 32%, which would miss. The 31 on bare oxides and graphite were 18% off, which passes (rev-vdW-DF2 was 29% off, and misses). The 20 prefactors of desorption were 1.5 decades off, mostly too high, which only just passes, but is no better than guessing one value for all. The 16 free-energy barriers to a first reaction on metals were 26% off, mostly too low, which misses (rev-vdW-DF2 was 26% off, mostly too low, and misses). The 14 free-energy barriers to a layer's decomposition on metals were 51% off, mostly too high, which misses, and is no better than guessing one value for all (rev-vdW-DF2 was 50% off, and misses). The worst was four times too high, in a perfect layer that left its fragments no free site, and 3 more layers gave no value. The 10 chances that a precursor reacts at a collision were 4.2 decades off, too high in 8, which misses, and is no better than guessing one value for all (rev-vdW-DF2 was 4.0 decades off, too high in 8, and misses). About half of those references are our estimates from the dose that saturates a face, whereas the calculation is for its best site. The 12 chances that H₂ or CH₄ reacts at a collision with a metal were 1.6 decades off, too high in 12, which passes (rev-vdW-DF2 was 1.0 decades off, too high in 10, and passes). The 43 full layers' densities were 27% off, which misses. On metals the outcome was right for 42 of 43 molecules that react on heating, and 18 of 27 that leave whole, which misses. Another 5 of its slowest cases hadn't ended. No rate was checked for a precursor of Mo, Ru or Hf, on a native oxide, or for any precursor on a layer.", "In r²SCAN+rVV10, 39 bound states moved by 0.02 eV on average (1% of the binding), and by 0.2 eV at most. The tops of 34 fastest reactions moved by 0.11 eV (11% of the barrier): four were lower by 0.1 to 0.5 eV, and three were higher, the worst by 0.8 and 1.2 eV. Once a slower reaction's top fell by 0.5 eV, which made it the fastest. Both searches share their potentials and their rules for sites, so they can miss the same path.", "Outside the rates, energies are electronic ones, extrapolated to no smearing, with no zero-point, thermal or entropy terms and no spin–orbit coupling. They hold for this slab and coverage, and the slab's size wasn't varied for this case.", "The face is one ideal slab, without steps, defects or impurities other than any that its description names, and it carries one such molecule in each cell.", "These are calculated steps on ideal slabs, and no forecast of whether or where a film grows, even where the methods agree. A rule that we built on such steps called 22 of 50 published cases of selective deposition rightly (44%), where always saying “no selectivity” gets 25."], "binding": {"value": {"quantity": "adsorption energy, which is negative where it binds. With its sign turned it's the barrier to desorption, if none lies in the way of adsorption", "eV": {"r²SCAN+rVV10": -0.4, "HSE06-D3(BJ)": -0.54, "optB88-vdW": -0.52, "rev-vdW-DF2": -0.38, "ωB97M-V": -0.51}, "agreement": "The slab's 5 methods with dispersion agree on the sign, and span 0.16 eV, or 40% of r²SCAN+rVV10's value."}, "relaxed_poses_above_the_lowest_in_r²SCAN+rVV10_eV": "0.00, 0.01, 0.01, 0.02, 0.02, 0.02. These are the relaxations' own energies, before any search for a lower magnetic state.", "held_by": "no bond or hydrogen bond, going by distances", "shortest_distances_Å": {"its H to the face's H": 2.42}, "states": {"the surface alone": {"bonded_neighbours_Å": {"H113": "Si89 1.49"}, "bader_charges_e": {"H113": -0.69}, "gap_eV": {"r²SCAN+rVV10": 2.84, "HSE06-D3(BJ)": 3.43}, "band_edges_from_the_vacuum_eV": {"r²SCAN+rVV10": {"highest_filled": -6.14, "lowest_empty": -3.3}, "HSE06-D3(BJ)": {"highest_filled": -6.51, "lowest_empty": -3.08}}, "dipole_e_Å": -1.05}, "the free molecule": {"bonded_neighbours_Å": {"Ru121": "10 C at 2.18 to 2.18", "H127": "C122 1.08", "H128": "C123 1.08"}, "bader_charges_e": {"Ru121": 0.66, "H127": 0.04, "H128": 0.04}, "homo_lumo_gap_eV": {"r²SCAN+rVV10": 4.29, "HSE06-D3(BJ)": 5.16}}, "the bound molecule": {"bonded_neighbours_Å": {"H113": "Si89 1.49", "Ru121": "10 C at 2.18 to 2.18", "H127": "C122 1.08", "H128": "C123 1.08"}, "bader_charges_e": {"H113": -0.69, "Ru121": 0.67, "H127": 0.04, "H128": 0.04, "sum over the atoms from the gas": -0.01}, "gap_eV": {"r²SCAN+rVV10": 1.54, "HSE06-D3(BJ)": 2.53}, "dipole_e_Å": -0.99}}, "vibrations": {"method": "r²SCAN+rVV10, harmonic, with imaginary wavenumbers written as negative", "moving_atoms": "C10H10Ru", "zero_point_energy_less_the_reactants_eV": 0.01, "wavenumbers_per_cm": [3236, 3235, 3225, 3225, 3225, 3224, 3211, 3211, 3210, 3209, 1433, 1433, 1432, 1432, 1385, 1384, 1364, 1363, 1271, 1271, 1122, 1119, 1071, 1070, 1061, 1060, 1019, 1016, 1008, 1004, 897, 894, 886, 883, 849, 848, 846, 845, 822, 820, 819, 813, 804, 803, 605, 604, 598, 596, 456, 455, 389, 389, 381, 329, 149, 149, 68, 53, 40, 31, 20, 11, 6]}, "positions_Å": "Si89 0.00 6.15 15.27; H113 0.01 6.16 16.75; Ru121 -1.32 3.93 20.46; C122 -1.02 5.86 19.49; C123 0.22 5.15 19.51; C124 0.57 4.93 20.87; C125 -0.45 5.50 21.69; C126 -1.43 6.07 20.84; H127 -1.56 6.18 18.61; H128 0.79 4.84 18.64; H129 1.46 4.42 21.22; H130 -0.46 5.50 22.77; H131 -2.33 6.58 21.16; C132 -1.58 2.00 19.48; C133 -2.83 2.70 19.48; C134 -3.22 2.93 20.83; C135 -2.21 2.36 21.68; C136 -1.20 1.79 20.84; H137 -1.03 1.68 18.62; H138 -3.38 3.01 18.60; H139 -4.11 3.43 21.16; H140 -2.22 2.37 22.76; H141 -0.32 1.28 21.18"}, "reactions": [{"sort": "exchange of its C₅H₅ with the face's Si–H", "equation": "Si–H* + RuCp₂ → Si–Ru(C₅H₅)* + CpH", "reacting_bonds": {"where_the_path's_search_began": "at a SiH bonded to three C, with that group's own hydrogen", "bonds_to_form": ["H119–C122", "Ru121–Si95"], "bonds_to_break": ["Si95–H119"], "bonds_free_to_break_or_stay": ["Ru121–C122", "Ru121–C123", "Ru121–C124", "Ru121–C125", "Ru121–C126"]}, "outcome": "Two saddles were found on the path.", "doubts": ["Some of these results are doubtful; see the notes after them."], "values": [{"quantity": "barrier, from the bound molecule to the highest saddle", "eV": {"r²SCAN+rVV10": 3.1, "HSE06-D3(BJ)": 3.18, "optB88-vdW": 2.97, "rev-vdW-DF2": 3.0, "ωB97M-V": 3.48}, "agreement": "The slab's 5 methods with dispersion span 0.51 eV, or 16% of r²SCAN+rVV10's value."}, {"quantity": "energy of the highest saddle, from the reactants apart", "eV": {"r²SCAN+rVV10": 2.7, "HSE06-D3(BJ)": 2.65, "optB88-vdW": 2.45, "rev-vdW-DF2": 2.63, "ωB97M-V": 2.98}, "agreement": "The slab's 5 methods with dispersion agree on the sign, and span 0.53 eV, or 20% of r²SCAN+rVV10's value."}, {"quantity": "energy of the path's last minimum, from the reactants apart. It lies near or above the products apart, and no barrier between the two is known", "eV": {"r²SCAN+rVV10": 2.24, "HSE06-D3(BJ)": 2.09, "optB88-vdW": 1.96, "rev-vdW-DF2": 2.19, "ωB97M-V": 2.33}, "agreement": "The slab's 5 methods with dispersion agree on the sign, and span 0.37 eV, or 17% of r²SCAN+rVV10's value."}, {"quantity": "reaction energy with the by-product in the gas, from the reactants apart", "eV": {"r²SCAN+rVV10": 1.66, "HSE06-D3(BJ)": 1.44, "optB88-vdW": 1.5, "rev-vdW-DF2": 1.54, "ωB97M-V": 1.7}, "agreement": "The slab's 5 methods with dispersion agree on the sign, and span 0.26 eV, or 16% of r²SCAN+rVV10's value."}], "notes": ["Where two minima follow each other on the path, the saddle between them wasn't located. They can differ in conformation or in bonding."], "states": [{"state": "the path's start", "is": "a minimum", "energy_eV": -0.4, "lengths_Å": {"H119–C122": 3.35, "Ru121–Si95": 5.41, "Si95–H119": 1.49, "Ru121–C122": 2.18, "Ru121–C123": 2.18, "Ru121–C124": 2.18, "Ru121–C125": 2.18, "Ru121–C126": 2.18}, "bonded_neighbours_Å": {"Si95": "H119 1.49, C79 1.88, C80 1.88, C83 1.88", "H119": "Si95 1.49", "Ru121": "10 C at 2.17 to 2.18", "C122": "H127 1.08, C123 1.43, C126 1.43, Ru121 2.18", "C123": "H128 1.08, C122 1.43, C124 1.43, Ru121 2.18", "C124": "H129 1.08, C123 1.43, C125 1.43, Ru121 2.18", "C125": "H130 1.08, C124 1.43, C126 1.43, Ru121 2.18", "C126": "H131 1.08, C125 1.43, C122 1.43, Ru121 2.18"}, "bader_charges_e": {"Si95": 2.87, "H119": -0.69, "Ru121": 0.67, "C122": -0.11, "C123": -0.11, "C124": -0.11, "C125": -0.11, "C126": -0.11, "sum over the atoms from the gas": -0.01}, "gap_eV": {"r²SCAN+rVV10": 1.53, "HSE06-D3(BJ)": 2.52}, "dipole_e_Å": -1.0}, {"state": "intermediate 1", "is": "a minimum", "energy_eV": 2.09, "lengths_Å": {"H119–C122": 2.78, "Ru121–Si95": 3.62, "Si95–H119": 1.55, "Ru121–C122": 2.15, "Ru121–C123": 2.43, "Ru121–C124": 3.05, "Ru121–C125": 3.05, "Ru121–C126": 2.43}}, {"state": "saddle 1", "is": "a saddle", "energy_eV": 2.2, "lengths_Å": {"H119–C122": 2.64, "Ru121–Si95": 3.09, "Si95–H119": 1.65, "Ru121–C122": 2.15, "Ru121–C123": 2.45, "Ru121–C124": 3.1, "Ru121–C125": 3.1, "Ru121–C126": 2.44}, "angles_deg": {"Si95–H119–C122": 114, "Ru121–C122–H119": 41, "H119–Si95–Ru121": 25, "C122–Ru121–Si95": 86, "C123–Ru121–Si95": 105, "C124–Ru121–Si95": 130, "C125–Ru121–Si95": 133, "C126–Ru121–Si95": 108}, "imaginary_wavenumber_per_cm": 93, "bonded_neighbours_Å": {"Si95": "H119 1.65, C83 1.90, C80 1.90, C79 1.90", "H119": "Si95 1.65, Ru121 1.73", "Ru121": "H119 1.73, 8 C at 2.15 to 2.45", "C122": "H127 1.07, C126 1.42, C123 1.42, Ru121 2.15", "C123": "H128 1.08, C122 1.42, C124 1.45, Ru121 2.45", "C124": "H129 1.08, C125 1.37, C123 1.45", "C125": "H130 1.08, C124 1.37, C126 1.45", "C126": "H131 1.08, C122 1.42, C125 1.45, Ru121 2.44"}, "bader_charges_e": {"Si95": 2.67, "H119": -0.6, "Ru121": 0.61, "C122": -0.15, "C123": -0.12, "C124": -0.04, "C125": -0.04, "C126": -0.12}, "gap_eV": {"r²SCAN+rVV10": 1.47, "HSE06-D3(BJ)": 2.03}, "dipole_e_Å": -0.88}, {"state": "intermediate 2", "is": "a minimum", "energy_eV": 2.07, "lengths_Å": {"H119–C122": 2.62, "Ru121–Si95": 2.64, "Si95–H119": 2.01, "Ru121–C122": 2.14, "Ru121–C123": 2.51, "Ru121–C124": 3.14, "Ru121–C125": 3.06, "Ru121–C126": 2.33}, "other_bonds_since_the_reactants": "H119–Ru121 formed"}, {"state": "intermediate 3", "is": "a minimum", "energy_eV": 2.15, "lengths_Å": {"H119–C122": 2.7, "Ru121–Si95": 2.73, "Si95–H119": 1.79, "Ru121–C122": 2.22, "Ru121–C123": 2.35, "Ru121–C124": 3.23, "Ru121–C125": 3.62, "Ru121–C126": 3.09}, "other_bonds_since_the_reactants": "H119–Ru121 formed"}, {"state": "saddle 2", "is": "a saddle", "energy_eV": 2.7, "lengths_Å": {"H119–C122": 1.52, "Ru121–Si95": 2.57, "Si95–H119": 2.66, "Ru121–C122": 2.21, "Ru121–C123": 2.39, "Ru121–C124": 3.36, "Ru121–C125": 3.74, "Ru121–C126": 3.17}, "angles_deg": {"Si95–H119–C122": 125, "Ru121–C122–H119": 48, "H119–Si95–Ru121": 36, "C122–Ru121–Si95": 103, "C123–Ru121–Si95": 110, "C124–Ru121–Si95": 130, "C125–Ru121–Si95": 137, "C126–Ru121–Si95": 124}, "imaginary_wavenumber_per_cm": 837, "bonded_neighbours_Å": {"Si95": "C79 1.95, C83 1.95, C80 1.95, Ru121 2.57", "H119": "Ru121 1.63", "Ru121": "H119 1.63, C134 2.15, C133 2.16, C122 2.21, C132 2.24, C135 2.25, C136 2.27, C123 2.39, Si95 2.57", "C122": "H127 1.09, C123 1.47, C126 1.48, Ru121 2.21", "C123": "H128 1.08, C124 1.38, C122 1.47, Ru121 2.39", "C124": "H129 1.08, C123 1.38, C125 1.44", "C125": "H130 1.08, C126 1.36, C124 1.44", "C126": "H131 1.08, C125 1.36, C122 1.48"}, "bader_charges_e": {"Si95": 1.99, "H119": 0.0, "Ru121": 0.45, "C122": -0.11, "C123": -0.13, "C124": -0.03, "C125": -0.04, "C126": -0.05}, "gap_eV": {"r²SCAN+rVV10": 1.28, "HSE06-D3(BJ)": 2.05}, "dipole_e_Å": -0.4}, {"state": "the path's end", "is": "a minimum", "energy_eV": 2.24, "lengths_Å": {"H119–C122": 1.09, "Ru121–Si95": 2.53, "Si95–H119": 4.92, "Ru121–C122": 3.28, "Ru121–C123": 2.26, "Ru121–C124": 3.17, "Ru121–C125": 4.3, "Ru121–C126": 4.36}, "bonded_neighbours_Å": {"Si95": "C83 1.94, C79 1.94, C80 1.95, Ru121 2.53", "H119": "C122 1.09", "Ru121": "H128 1.92, C134 2.11, C133 2.13, C132 2.14, C136 2.22, C135 2.24, C123 2.26, Si95 2.53", "C122": "H119 1.09, H127 1.10, C126 1.49, C123 1.50", "C123": "H128 1.13, C124 1.37, C122 1.50, Ru121 2.26", "C124": "H129 1.08, C123 1.37, C125 1.45", "C125": "H130 1.08, C126 1.35, C124 1.45", "C126": "H131 1.08, C125 1.35, C122 1.49"}, "bader_charges_e": {"Si95": 1.94, "H119": 0.02, "Ru121": 0.44, "C122": 0.02, "C123": -0.14, "C124": -0.03, "C125": -0.03, "C126": -0.06}, "gap_eV": {"r²SCAN+rVV10": 1.69, "HSE06-D3(BJ)": 2.65}, "dipole_e_Å": -0.41, "other_bonds_since_the_reactants": "Ru121–H128 formed"}, {"state": "the surface after the step", "is": "a minimum", "lengths_Å": {"Ru121–Si95": 2.43}, "bonded_neighbours_Å": {"Si95": "C80 1.90, C83 1.91, C79 1.97, Ru121 2.43, Si87 2.84, Si86 2.85", "Ru121": "H111 1.77, H110 1.80, C133 2.16, C134 2.17, C132 2.17, C136 2.23, C135 2.26, Si95 2.43, Si87 2.75, Si86 2.80"}, "bader_charges_e": {"Si95": 2.08, "Ru121": 0.25}, "gap_eV": {"r²SCAN+rVV10": 2.04, "HSE06-D3(BJ)": 2.72}, "band_edges_from_the_vacuum_eV": {"r²SCAN+rVV10": {"highest_filled": -4.66, "lowest_empty": -2.62}, "HSE06-D3(BJ)": {"highest_filled": -5.13, "lowest_empty": -2.41}}, "dipole_e_Å": -0.63, "other_bonds_since_the_reactants": "Si86–Ru121, Si87–Ru121, H110–Ru121 and H111–Ru121 formed"}, {"state": "the leaving gas", "is": "a molecule of C₅H₆", "lengths_Å": {"H119–C122": 1.1}, "bonded_neighbours_Å": {"H119": "C122 1.10", "C122": "H127 1.10, H119 1.10, C126 1.50, C123 1.50", "C123": "H128 1.08, C124 1.35, C122 1.50", "C124": "H129 1.08, C123 1.35, C125 1.46", "C125": "H130 1.08, C126 1.35, C124 1.46", "C126": "H131 1.08, C125 1.35, C122 1.50"}, "bader_charges_e": {"H119": 0.03, "C122": 0.02, "C123": -0.05, "C124": -0.04, "C125": -0.04, "C126": -0.05}, "homo_lumo_gap_eV": {"r²SCAN+rVV10": 4.15, "HSE06-D3(BJ)": 5.0}}], "vibrations_at_its_top": {"method": "r²SCAN+rVV10, harmonic, with imaginary wavenumbers written as negative", "moving_atoms": "C10H11RuSi", "zero_point_energy_less_the_reactants_eV": -0.07, "wavenumbers_per_cm": [3271, 3255, 3248, 3225, 3212, 3211, 3200, 3182, 3171, 3080, 2018, 1540, 1452, 1436, 1425, 1402, 1384, 1373, 1311, 1275, 1242, 1136, 1135, 1114, 1094, 1082, 1072, 1049, 1032, 1023, 1016, 957, 933, 929, 919, 879, 870, 848, 842, 832, 827, 824, 812, 761, 696, 661, 597, 585, 578, 486, 436, 424, 394, 385, 357, 334, 306, 214, 183, 179, 163, 150, 108, 95, 86, 50, 42, 39, -844]}, "positions_Å": {"saddle 2": "C79 4.44 4.62 14.73; C80 4.44 7.68 14.72; C83 7.09 6.15 14.70; Si95 5.33 6.15 15.55; H119 4.07 6.98 17.73; Ru121 5.46 6.21 18.11; C122 4.51 8.15 18.60; C123 5.93 8.44 18.84; C124 6.08 8.80 20.16; C125 4.82 8.70 20.83; C126 3.88 8.26 19.94; H127 4.01 8.74 17.84; H128 6.67 8.59 18.07; H129 7.02 9.10 20.62; H130 4.65 8.90 21.88; H131 2.83 8.09 20.13; C132 6.19 4.13 18.54; C133 4.77 4.23 18.59; C134 4.43 5.13 19.65; C135 5.64 5.57 20.26; C136 6.71 4.98 19.55; H137 6.78 3.50 17.89; H138 4.06 3.67 17.99; H139 3.43 5.40 19.95; H140 5.72 6.29 21.05; H141 7.76 5.17 19.73", "the surface after the step": "C79 4.47 4.67 14.75; C80 4.40 7.69 14.57; C83 7.12 6.12 14.57; Si86 7.89 7.67 15.24; Si87 5.36 9.13 15.25; Si95 5.40 6.29 15.38; Ru121 6.07 7.52 17.37; C132 6.30 5.99 18.90; C133 4.91 6.28 18.69; C134 4.69 7.65 19.03; C135 5.93 8.20 19.52; C136 6.91 7.19 19.41; H137 6.78 5.04 18.76; H138 4.15 5.58 18.36; H139 3.74 8.16 18.97; H140 6.08 9.21 19.86; H141 7.95 7.30 19.64"}, "notes_on_the_results": {"doubts": ["Intermediate 1 lies 2.49 eV above the path's start. No path up to it was converged, so a higher saddle may lie there."]}}], "rates": {"about": "Rates are by transition-state theory, from each named method's energies on r²SCAN+rVV10's structures, with a value for each temperature. The spread is the range of the methods' logarithms. rev-vdW-DF2 and optB88-vdW are close kin, so their agreement shows little. Gases are ideal, with their translation, rigid rotation, symmetry number and spin. Calculated vibrations are r²SCAN+rVV10's harmonic ones, of the whole molecule and of the surface's light atoms that it engages. A small imaginary one counts as real, and any under 50 cm⁻¹ is raised to that. Every site is taken to cover 0.2 nm², to match the calculated one, to ignore its neighbours and to trap each molecule that strikes it while it's empty. Desorption follows from that by detailed balance. “At once” marks a constant over kT/h, about 10¹³ s⁻¹, where this theory fails and no spread is given. A reaction's rate is how fast an unreacted site is converted for good, if that were its only reaction. A product can fall back until its by-product leaves, or until a further step uses it up, which is assumed to take a second. Only the time that a site spends unreacted is counted, so a rate can exceed that step's. The rate includes the wait for a molecule, so it can't exceed the collisions, and methods that all reach that limit may still differ on the barrier. Tunnelling, other conformers and a weakly bound molecule's free gliding are left out, so the spread isn't the whole error. These are single steps on an ideal face, and not rates of growth.", "celsius": [150, 250, 350, 450], "gas_pressure_Pa": 10, "log10_collisions_with_a_site_per_second": [4.2, 4.2, 4.1, 4.1], "the_whole_molecule": {"vibrations": "calculated", "entropy_of_adsorption_J_per_mol_K_at_250_C_and_1_bar": -155, "desorption": {"log10_rate_constant_per_second": {"r²SCAN+rVV10": [12.6, "at once", "at once", "at once"], "rev-vdW-DF2": [12.8, "at once", "at once", "at once"], "optB88-vdW": [11.1, 12.1, 12.7, 13.1], "HSE06-D3(BJ)": [10.9, 11.9, 12.6, 13.0], "ωB97M-V": [11.3, 12.2, 12.8, "at once"], "spread": [1.9, null, null, null]}}, "log10_share_of_sites_taken_if_it_did_not_react": {"r²SCAN+rVV10": [-8.3, -9.1, -9.5, -9.9], "rev-vdW-DF2": [-8.6, -9.3, -9.7, -10.0], "optB88-vdW": [-6.9, -7.9, -8.5, -9.0], "HSE06-D3(BJ)": [-6.7, -7.7, -8.4, -8.9], "ωB97M-V": [-7.1, -8.0, -8.7, -9.1], "spread": [1.9, 1.6, 1.3, 1.1]}}, "reactions": [{"equation": "Si–H* + RuCp₂ → Si–Ru(C₅H₅)* + CpH", "vibrations": "calculated", "over_its_transition_state_from_the_bound_molecule": {"log10_prefactor_per_second_at_250_C": 13.0, "arrhenius_activation_energy_eV_at_250_C": {"r²SCAN+rVV10": 3.06, "rev-vdW-DF2": 2.96, "optB88-vdW": 2.93, "HSE06-D3(BJ)": 3.14, "ωB97M-V": 3.45}, "log10_rate_constant_per_second": {"r²SCAN+rVV10": [-23.5, -16.5, -11.8, -8.3], "rev-vdW-DF2": [-22.3, -15.6, -11.0, -7.7], "optB88-vdW": [-21.9, -15.3, -10.7, -7.4], "HSE06-D3(BJ)": [-24.5, -17.3, -12.4, -8.9], "ωB97M-V": [-28.1, -20.2, -14.9, -11.0], "spread": [6.2, 4.9, 4.2, 3.6]}}, "log10_reverse_rate_constant_per_second": {"r²SCAN+rVV10": [8.1, 9.0, 9.6, 10.1], "rev-vdW-DF2": [8.4, 9.3, 9.8, 10.3], "optB88-vdW": [7.9, 8.8, 9.5, 9.9], "HSE06-D3(BJ)": [7.1, 8.2, 8.9, 9.5], "ωB97M-V": [5.9, 7.2, 8.1, 8.8], "spread": [2.5, 2.1, 1.7, 1.5]}, "log10_chance_that_a_colliding_molecule_reacts_before_it_leaves": {"r²SCAN+rVV10": [-36.0, -29.8, -25.5, -22.3], "rev-vdW-DF2": [-35.2, -29.0, -24.9, -21.8], "optB88-vdW": [-33.0, -27.3, -23.4, -20.5], "HSE06-D3(BJ)": [-35.4, -29.2, -25.0, -21.9], "ωB97M-V": [-39.4, -32.4, -27.7, -24.3], "spread": [6.4, 5.1, 4.3, 3.8]}, "log10_rate_per_site_per_second": {"r²SCAN+rVV10": [-31.8, -25.6, -21.3, -18.2], "rev-vdW-DF2": [-30.9, -24.9, -20.7, -17.7], "optB88-vdW": [-28.8, -23.1, -19.3, -16.4], "HSE06-D3(BJ)": [-31.2, -25.1, -20.9, -17.8], "ωB97M-V": [-35.1, -28.3, -23.6, -20.1], "spread": [6.3, 5.2, 4.3, 3.7]}}]}, "notes_on_the_results": {"doubts": ["It ends on a hexagonally stacked bilayer, which is one of this polytype's two sorts of terrace."]}, "run_times": ["placing of the adsorbate's starts, by geometry alone: 3 s on 4 vCPUs (AMD EPYC).", "relaxations with a learned potential, and not DFT, 2 runs (141 atoms): 3 to 43 s each on one shared H100.", "anneals by molecular dynamics, and relaxations with a learned potential, and not DFT, 2 runs (130 to 141 atoms): 46 to 55 s each on one shared H100.", "search for poses with the learned potential PET-MAD-S 1.6.0 and D3 (141 atoms): 1,619 s on 16 vCPUs (AMD EPYC).", "r²SCAN+rVV10 relaxation, with the learned potential PET-MAD choosing the steps, 11 runs (120 to 141 atoms): 38 to 373 s each on 16 vCPUs (AMD EPYC, Intel Xeon).", "r²SCAN+rVV10 single point, with a search for lower electronic states, 13 runs (120 to 141 atoms): 42 to 365 s each on 16 vCPUs (AMD EPYC, Intel Xeon).", "r²SCAN+rVV10 relaxation of a molecule in the DFT code, with the learned potential PET-MAD choosing the steps, 2 runs (11 to 21 atoms): 33 to 41 s each on 8 vCPUs (AMD EPYC).", "r²SCAN+rVV10 single point of a molecule in the DFT code, with a search for lower electronic states, 2 runs (11 to 21 atoms): 45 to 47 s each on 8 vCPUs (AMD EPYC).", "search for the step's paths with the learned potential PET-MAD and D3(BJ) (141 atoms): 8,310 s on 16 vCPUs (AMD EPYC).", "first guesses at the step's saddles with the learned potential PET-MAD and D3(BJ) (141 atoms): 488 s on 16 vCPUs (Intel Xeon).", "searches for saddles and their ends with a learned potential, and not DFT, 3 runs (141 atoms): 42 to 506 s each on one shared H100.", "turning groups about their bonds, with no energies: 3 s on 4 vCPUs (AMD EPYC).", "checks of the proposed structures with the learned potential PET-MAD and D3(BJ) (141 atoms): 316 s on 8 vCPUs (Intel Xeon).", "r²SCAN+rVV10 search for saddles and their ends in the DFT code, with the learned potential PET-MAD choosing the steps (141 atoms): 869 s on 32 vCPUs (AMD EPYC).", "r²SCAN+rVV10 search for saddles and their ends in the DFT code, with the learned potential PET-MAD choosing the steps (141 atoms): 1,025 s on 16 vCPUs (AMD EPYC).", "rev-vdW-DF2 single point of a molecule in the DFT code, with a search for lower electronic states, 2 runs (11 to 21 atoms): 23 to 24 s each on 8 vCPUs (AMD EPYC).", "optB88-vdW single point of a molecule in the DFT code, with a search for lower electronic states, 2 runs (11 to 21 atoms): 22 s each on 8 vCPUs (AMD EPYC).", "HSE06-D3(BJ) single point of a molecule in the DFT code, with a search for lower electronic states (21 atoms): 8 s on one H200.", "ωB97M-V single point of a molecule in the DFT code, with a search for lower electronic states (21 atoms): 20 s on one H200.", "HSE06-D3(BJ) single point of a molecule in the DFT code, with a search for lower electronic states (11 atoms): 28 s on 8 vCPUs (AMD EPYC).", "ωB97M-V single point of a molecule in the DFT code, with a search for lower electronic states (11 atoms): 81 s on 8 vCPUs (AMD EPYC).", "rev-vdW-DF2 single point, with a search for lower electronic states, 2 runs (120 to 141 atoms): 41 to 63 s each on 16 vCPUs (AMD EPYC, Intel Xeon).", "optB88-vdW single point, with a search for lower electronic states, 2 runs (120 to 141 atoms): 26 to 58 s each on 16 vCPUs (AMD EPYC).", "HSE06-D3(BJ) single point, with a search for lower electronic states, 2 runs (120 to 141 atoms): 120 to 268 s each on 16 vCPUs (AMD EPYC).", "ωB97M-V single point, with a search for lower electronic states, 2 runs (120 to 141 atoms): 385 to 901 s each on 16 vCPUs (Intel Xeon).", "rev-vdW-DF2 single points on 5 structures in the DFT code, with a search for lower electronic states (141 atoms): 632 s on 16 vCPUs (Intel Xeon).", "optB88-vdW single points on 5 structures in the DFT code, with a search for lower electronic states (141 atoms): 753 s on 16 vCPUs (Intel Xeon).", "HSE06-D3(BJ) single points on 5 structures in the DFT code, with a search for lower electronic states (141 atoms): 3,044 s on 16 vCPUs (Intel Xeon).", "ωB97M-V single points on 5 structures in the DFT code, with a search for lower electronic states (141 atoms): 5,197 s on 16 vCPUs (AMD EPYC).", "r²SCAN+rVV10 force constants by finite differences in the DFT code, 10 runs (120 to 141 atoms): 124 to 1,763 s each on 16 vCPUs (AMD EPYC, Intel Xeon).", "r²SCAN+rVV10 force constants by finite differences in the DFT code, 2 runs (11 to 21 atoms): 664 to 1,027 s each on 8 vCPUs (AMD EPYC, Intel Xeon)."]}